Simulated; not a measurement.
{"material": "amorphous Al₀.₆Sc₀.₄O₁.₂₉N₀.₁₄ on GaN", "family": "amorphous insulators on GaN and silicon carbide", "design": {"channel": "GaN", "host": "Al", "guest": "Sc", "share": 0.4, "nitrogen": 0.1}, "what": "one periodic stack of amorphous Al₀.₆Sc₀.₄O₁.₂₉N₀.₁₄ and GaN(0001), with two interfaces", "formula": "Al30Ga120Sc20H18N128O72", "method": "Quenched from the melt with the learned potential PET-MAD, and partly relaxed in r²SCAN with the channel's inner planes held. The barriers use this stack's line-up, HSE06 edges for the channel, and dielectric-dependent PBE0 edges for the vibrating glass. The channel is two mirrored halves, whose backs are capped with hydrogen and face each other across a gap.", "check_against_measurements": {"summary": "Barriers for holes were compared with 18 photoemission values from three groups, mostly of simple oxides on GaN. A change of insulator within one group's values was 0.63 eV off, against 1.03 eV for predicting no change, but among the metal oxides alone it was hardly better than predicting no change. Barriers for electrons failed the same check (1.6 eV off, no better than no change), and oxynitrides, the interface's own dipole and the other properties are unchecked.", "properties": {"barrier for holes": {"bar": "missed, with an error in a change of 0.63 eV, where 0.5 was allowed and predicting no change gives 1.03", "least_change_taken_as_resolved": "0.65 eV"}}, "failed": {"barrier for electrons": "an error in a change of 1.63 eV, against a bar of 0.50 and 1.60 for predicting no change"}}, "known_limit": "Against 12 measured cases on GaN and SiC, ten of this method's conduction edges were within about 0.8 eV, as often high as low. MgO's was about 3 eV too low, and that of an oxide of Al and Ti 1.5 eV too high. So a change in the barrier for electrons between insulators was no better than predicting none.", "caveats": ["By our own rule, a cell is partly crystallised if its cations' strongest Bragg peak is over half a perfect crystal's. Glassy ones have 0.15 to 0.4 of it, and some lie between.", "The hybrid's gaps of these glasses can miss those of real films by about 2 eV either way. Silica's is 9.9 eV against a measured 8.9 (Afanas'ev and Stesmans, 2000), and MgO's barriers on GaN are 2.3 eV for holes and 0.1 for electrons, against a measured 1.2 and 2.8 (Supardan and colleagues, 2019)."], "against_photoemission": "This very pair wasn't compared. In the check's Al₂O₃ on GaN, the insulator's conduction edge over the channel's valence edge is 0.13 eV above the median of 3 series of measurements (whose values span 0.8 eV), and the barrier for holes is within 0.1 eV of the median of 2 series of measurements (whose values span 0.8 eV). In the check's Al₀.₆₄Ti₀.₃₆O₁.₆₈ on GaN, the insulator's conduction edge over the channel's valence edge is 1.55 eV above one group's measured value, and the barrier for holes is 0.66 eV above one group's measured value. Nitrogen moves the valence edge, and this design may miss by another amount.", "quench_ps": 13.8, "partly_crystallised": false, "strongest_bragg_peak_of_the_cations": 0.227, "barriers_ev": {"electrons": 1.892, "holes": 0.879}, "r2scan_gap_at_one_k_point_ev": 1.796, "largest_force_left_ev_angstrom": 0.038, "structure_from_learned_potential": {"lattice_angstrom": [[9.567, 5.524, 0.0], [-9.567, 5.524, 0.0], [0.0, 0.0, 46.237]], "sites_fractional": [["Ga", 0.9967, 0.5, 0.6083], ["Ga", 0.1685, 0.8368, 0.6096], ["Ga", 0.9988, 0.9975, 0.6051], ["Ga", 0.1645, 0.3323, 0.6054], ["Ga", 0.3289, 0.6665, 0.603], ["Ga", 0.3349, 0.1705, 0.6076], ["Ga", 0.4999, 0.5054, 0.6066], ["Ga", 0.667, 0.8352, 0.6046], ["Ga", 0.5015, 0.0027, 0.6077], ["Ga", 0.6642, 0.338, 0.6069], ["Ga", 0.8341, 0.6658, 0.6092], ["Ga", 0.8334, 0.1664, 0.6065], ["N", 0.1616, 0.6668, 0.5928], ["N", 0.3352, 0.0029, 0.5943], ["N", 0.1668, 0.1654, 0.5926], ["N", 0.3311, 0.4992, 0.5919], ["N", 0.4987, 0.836, 0.5922], ["N", 0.4988, 0.3386, 0.5926], ["N", 0.6691, 0.6682, 0.5936], ["N", 0.8332, 0.0003, 0.5918], ["N", 0.6675, 0.1703, 0.5935], ["N", 0.8329, 0.501, 0.5935], ["N", 0.9997, 0.831, 0.5931], ["N", 0.998, 0.3348, 0.5935], ["Ga", 0.1648, 0.6669, 0.5508], ["Ga", 0.3331, 0.9999, 0.5515], ["Ga", 0.1672, 0.1662, 0.5505], ["Ga", 0.3333, 0.4994, 0.55], ["Ga", 0.5, 0.8345, 0.5501], ["Ga", 0.4998, 0.3339, 0.5507], ["Ga", 0.6678, 0.6664, 0.5509], ["Ga", 0.8337, 0.0003, 0.55], ["Ga", 0.6667, 0.1672, 0.551], ["Ga", 0.8336, 0.5005, 0.5512], ["Ga", 0.0001, 0.8322, 0.5512], ["Ga", 0.9996, 0.3341, 0.5508], ["N", 0.0, 0.5, 0.5368], ["N", 0.1667, 0.8333, 0.5368], ["N", 0.0, 0.0, 0.5368], ["N", 0.1667, 0.3333, 0.5368], ["N", 0.3333, 0.6667, 0.5368], ["N", 0.3333, 0.1667, 0.5368], ["N", 0.5, 0.5, 0.5368], ["N", 0.6667, 0.8333, 0.5368], ["N", 0.5, 0.0, 0.5368], ["N", 0.6667, 0.3333, 0.5368], ["N", 0.8333, 0.6667, 0.5368], ["N", 0.8333, 0.1667, 0.5368], ["Ga", 0.0, 0.5, 0.4945], ["Ga", 0.1667, 0.8333, 0.4945], ["Ga", 0.0, 0.0, 0.4945], ["Ga", 0.1667, 0.3333, 0.4945], ["Ga", 0.3333, 0.6667, 0.4945], ["Ga", 0.3333, 0.1667, 0.4945], ["Ga", 0.5, 0.5, 0.4945], ["Ga", 0.6667, 0.8333, 0.4945], ["Ga", 0.5, 0.0, 0.4945], ["Ga", 0.6667, 0.3333, 0.4945], ["Ga", 0.8333, 0.6667, 0.4945], ["Ga", 0.8333, 0.1667, 0.4945], ["N", 0.1667, 0.6667, 0.4806], ["N", 0.3333, 1.0, 0.4806], ["N", 0.1667, 0.1667, 0.4806], ["N", 0.3333, 0.5, 0.4806], ["N", 0.5, 0.8333, 0.4806], ["N", 0.5, 0.3333, 0.4806], ["N", 0.6667, 0.6667, 0.4806], ["N", 0.8333, 1.0, 0.4806], ["N", 0.6667, 0.1667, 0.4806], ["N", 0.8333, 0.5, 0.4806], ["N", 0.0, 0.8333, 0.4806], ["N", 1.0, 0.3333, 0.4806], ["Ga", 0.1667, 0.6667, 0.4383], ["Ga", 0.3333, 1.0, 0.4383], ["Ga", 0.1667, 0.1667, 0.4383], ["Ga", 0.3333, 0.5, 0.4383], ["Ga", 0.5, 0.8333, 0.4383], ["Ga", 0.5, 0.3333, 0.4383], ["Ga", 0.6667, 0.6667, 0.4383], ["Ga", 0.8333, 1.0, 0.4383], ["Ga", 0.6667, 0.1667, 0.4383], ["Ga", 0.8333, 0.5, 0.4383], ["Ga", 0.0, 0.8333, 0.4383], ["Ga", 1.0, 0.3333, 0.4383], ["N", 0.0, 0.5, 0.4245], ["N", 0.1667, 0.8333, 0.4245], ["N", 0.0, 0.0, 0.4245], ["N", 0.1667, 0.3333, 0.4245], ["N", 0.3333, 0.6667, 0.4245], ["N", 0.3333, 0.1667, 0.4245], ["N", 0.5, 0.5, 0.4245], ["N", 0.6667, 0.8333, 0.4245], ["N", 0.5, 0.0, 0.4245], ["N", 0.6667, 0.3333, 0.4245], ["N", 0.8333, 0.6667, 0.4245], ["N", 0.8333, 0.1667, 0.4245], ["Ga", 0.0, 0.5, 0.3821], ["Ga", 0.1667, 0.8333, 0.3821], ["Ga", 0.0, 0.0, 0.3821], ["Ga", 0.1667, 0.3333, 0.3821], ["Ga", 0.3333, 0.6667, 0.3821], ["Ga", 0.3333, 0.1667, 0.3821], ["Ga", 0.5, 0.5, 0.3821], ["Ga", 0.6667, 0.8333, 0.3821], ["Ga", 0.5, 0.0, 0.3821], ["Ga", 0.6667, 0.3333, 0.3821], ["Ga", 0.8333, 0.6667, 0.3821], ["Ga", 0.8333, 0.1667, 0.3821], ["N", 0.1667, 0.6667, 0.3683], ["N", 0.3333, 1.0, 0.3683], ["N", 0.1667, 0.1667, 0.3683], ["N", 0.3333, 0.5, 0.3683], ["N", 0.5, 0.8333, 0.3683], ["N", 0.5, 0.3333, 0.3683], ["N", 0.6667, 0.6667, 0.3683], ["N", 0.8333, 1.0, 0.3683], ["N", 0.6667, 0.1667, 0.3683], ["N", 0.8333, 0.5, 0.3683], ["N", 0.0, 0.8333, 0.3683], ["N", 1.0, 0.3333, 0.3683], ["H", 0.3333, 1.0, 0.3462], ["H", 0.1667, 0.1667, 0.3462], ["H", 0.3333, 0.5, 0.3462], ["H", 0.5, 0.8333, 0.3462], ["H", 0.6667, 0.6667, 0.3462], ["H", 0.6667, 0.1667, 0.3462], ["H", 0.8333, 0.5, 0.3462], ["H", 0.0, 0.8333, 0.3462], ["H", 1.0, 0.3333, 0.3462], ["Ga", 0.0009, 0.5059, 0.9993], ["Ga", 0.1753, 0.8395, 0.0002], ["Ga", 0.0103, 0.0057, 0.998], ["Ga", 0.17, 0.337, 1.0], ["Ga", 0.3353, 0.667, 0.0013], ["Ga", 0.3385, 0.1695, 0.998], ["Ga", 0.503, 0.5011, 0.9984], ["Ga", 0.6683, 0.8359, 0.0001], ["Ga", 0.505, 0.0031, 0.0043], ["Ga", 0.6714, 0.3393, 0.9997], ["Ga", 0.8365, 0.6727, 0.0043], ["Ga", 0.836, 0.1706, 0.0004], ["N", 0.1679, 0.6686, 0.0137], ["N", 0.3369, 0.0047, 0.0148], ["N", 0.1726, 0.1715, 0.0134], ["N", 0.3372, 0.5013, 0.0139], ["N", 0.5011, 0.8318, 0.0149], ["N", 0.5037, 0.3361, 0.0134], ["N", 0.6652, 0.6688, 0.0146], ["N", 0.8397, 0.0024, 0.0128], ["N", 0.6729, 0.1747, 0.0146], ["N", 0.837, 0.503, 0.0145], ["N", 0.0087, 0.8408, 0.0135], ["N", 0.0031, 0.3399, 0.0129], ["Ga", 0.1665, 0.6668, 0.0562], ["Ga", 0.3332, 0.0011, 0.0566], ["Ga", 0.1678, 0.1672, 0.0556], ["Ga", 0.3342, 0.4998, 0.0561], ["Ga", 0.5002, 0.8323, 0.0569], ["Ga", 0.5001, 0.3335, 0.0556], ["Ga", 0.6649, 0.6664, 0.0565], ["Ga", 0.8347, 0.0, 0.0556], ["Ga", 0.6683, 0.1688, 0.0567], ["Ga", 0.8337, 0.4993, 0.0566], ["Ga", 0.0022, 0.8357, 0.0562], ["Ga", 0.0008, 0.3345, 0.0558], ["N", 0.0, 0.5, 0.07], ["N", 0.1667, 0.8333, 0.07], ["N", 0.0, 0.0, 0.07], ["N", 0.1667, 0.3333, 0.07], ["N", 0.3333, 0.6667, 0.07], ["N", 0.3333, 0.1667, 0.07], ["N", 0.5, 0.5, 0.07], ["N", 0.6667, 0.8333, 0.07], ["N", 0.5, 0.0, 0.07], ["N", 0.6667, 0.3333, 0.07], ["N", 0.8333, 0.6667, 0.07], ["N", 0.8333, 0.1667, 0.07], ["Ga", 0.0, 0.5, 0.1123], ["Ga", 0.1667, 0.8333, 0.1123], ["Ga", 0.0, 0.0, 0.1123], ["Ga", 0.1667, 0.3333, 0.1123], ["Ga", 0.3333, 0.6667, 0.1123], ["Ga", 0.3333, 0.1667, 0.1123], ["Ga", 0.5, 0.5, 0.1123], ["Ga", 0.6667, 0.8333, 0.1123], ["Ga", 0.5, 0.0, 0.1123], ["Ga", 0.6667, 0.3333, 0.1123], ["Ga", 0.8333, 0.6667, 0.1123], ["Ga", 0.8333, 0.1667, 0.1123], ["N", 0.1667, 0.6667, 0.1262], ["N", 0.3333, 1.0, 0.1262], ["N", 0.1667, 0.1667, 0.1262], ["N", 0.3333, 0.5, 0.1262], ["N", 0.5, 0.8333, 0.1262], ["N", 0.5, 0.3333, 0.1262], ["N", 0.6667, 0.6667, 0.1262], ["N", 0.8333, 1.0, 0.1262], ["N", 0.6667, 0.1667, 0.1262], ["N", 0.8333, 0.5, 0.1262], ["N", 0.0, 0.8333, 0.1262], ["N", 1.0, 0.3333, 0.1262], ["Ga", 0.1667, 0.6667, 0.1685], ["Ga", 0.3333, 1.0, 0.1685], ["Ga", 0.1667, 0.1667, 0.1685], ["Ga", 0.3333, 0.5, 0.1685], ["Ga", 0.5, 0.8333, 0.1685], ["Ga", 0.5, 0.3333, 0.1685], ["Ga", 0.6667, 0.6667, 0.1685], ["Ga", 0.8333, 1.0, 0.1685], ["Ga", 0.6667, 0.1667, 0.1685], ["Ga", 0.8333, 0.5, 0.1685], ["Ga", 0.0, 0.8333, 0.1685], ["Ga", 1.0, 0.3333, 0.1685], ["N", 0.0, 0.5, 0.1824], ["N", 0.1667, 0.8333, 0.1824], ["N", 0.0, 0.0, 0.1824], ["N", 0.1667, 0.3333, 0.1824], ["N", 0.3333, 0.6667, 0.1824], ["N", 0.3333, 0.1667, 0.1824], ["N", 0.5, 0.5, 0.1824], ["N", 0.6667, 0.8333, 0.1824], ["N", 0.5, 0.0, 0.1824], ["N", 0.6667, 0.3333, 0.1824], ["N", 0.8333, 0.6667, 0.1824], ["N", 0.8333, 0.1667, 0.1824], ["Ga", 0.0, 0.5, 0.2247], ["Ga", 0.1667, 0.8333, 0.2247], ["Ga", 0.0, 0.0, 0.2247], ["Ga", 0.1667, 0.3333, 0.2247], ["Ga", 0.3333, 0.6667, 0.2247], ["Ga", 0.3333, 0.1667, 0.2247], ["Ga", 0.5, 0.5, 0.2247], ["Ga", 0.6667, 0.8333, 0.2247], ["Ga", 0.5, 0.0, 0.2247], ["Ga", 0.6667, 0.3333, 0.2247], ["Ga", 0.8333, 0.6667, 0.2247], ["Ga", 0.8333, 0.1667, 0.2247], ["N", 0.1667, 0.6667, 0.2385], ["N", 0.3333, 1.0, 0.2385], ["N", 0.1667, 0.1667, 0.2385], ["N", 0.3333, 0.5, 0.2385], ["N", 0.5, 0.8333, 0.2385], ["N", 0.5, 0.3333, 0.2385], ["N", 0.6667, 0.6667, 0.2385], ["N", 0.8333, 1.0, 0.2385], ["N", 0.6667, 0.1667, 0.2385], ["N", 0.8333, 0.5, 0.2385], ["N", 0.0, 0.8333, 0.2385], ["N", 1.0, 0.3333, 0.2385], ["H", 0.3333, 1.0, 0.2606], ["H", 0.1667, 0.1667, 0.2606], ["H", 0.3333, 0.5, 0.2606], ["H", 0.5, 0.8333, 0.2606], ["H", 0.6667, 0.6667, 0.2606], ["H", 0.6667, 0.1667, 0.2606], ["H", 0.8333, 0.5, 0.2606], ["H", 0.0, 0.8333, 0.2606], ["H", 1.0, 0.3333, 0.2606], ["O", 0.0045, 0.5131, 0.6494], ["Sc", 0.4462, 0.7186, 0.7781], ["O", 0.7947, 0.1266, 0.8029], ["N", 0.4609, 0.0807, 0.8536], ["Al", 0.5126, 0.3379, 0.9431], ["O", 0.9005, 0.8677, 0.8056], ["O", 0.5196, 0.596, 0.8026], ["O", 0.4857, 0.2953, 0.804], ["O", 0.1579, 0.3076, 0.645], ["O", 0.7801, 0.7483, 0.7351], ["O", 0.1022, 0.4624, 0.7378], ["Al", 0.405, 0.1737, 0.881], ["O", 0.489, 0.8195, 0.8749], ["Sc", 0.15, 0.1288, 0.8441], ["Al", 0.5621, 0.0088, 0.8739], ["O", 0.9967, 0.5498, 0.9568], ["Sc", 0.3375, 0.8573, 0.8225], ["Al", 0.5699, 0.4762, 0.7898], ["O", 0.503, 0.8367, 0.8153], ["O", 0.9794, 0.2533, 0.7012], ["O", 0.5566, 0.46, 0.7514], ["Al", 0.8545, 0.2356, 0.8355], ["Al", 0.6743, 0.9971, 0.661], ["Sc", 0.5207, 0.1812, 0.6703], ["O", 0.5043, 0.2931, 0.9071], ["O", 0.7557, 0.7933, 0.86], ["Sc", 0.3393, 0.3537, 0.6662], ["N", 0.3116, 0.5476, 0.8542], ["Sc", 0.6493, 0.8267, 0.7246], ["O", 0.3209, 0.6675, 0.6434], ["O", 0.3223, 0.7456, 0.7466], ["O", 0.7111, 0.2542, 0.6903], ["O", 0.3072, 0.4879, 0.6991], ["N", 0.3619, 0.167, 0.9572], ["Sc", 0.1474, 0.835, 0.8809], ["Al", 0.1753, 0.6743, 0.9461], ["O", 0.3669, 0.2049, 0.647], ["O", 0.1545, 0.1209, 0.801], ["O", 0.8503, 0.67, 0.6497], ["Sc", 0.9292, 0.0565, 0.796], ["O", 0.7537, 0.5466, 0.7841], ["Al", 0.1624, 0.1837, 0.7643], ["O", 0.6648, 0.8346, 0.9595], ["N", 0.1565, 0.821, 0.6503], ["O", 0.5543, 0.1241, 0.7871], ["O", 0.2985, 0.6301, 0.961], ["Sc", 0.8804, 0.5168, 0.8137], ["O", 0.548, 0.5449, 0.8685], ["O", 0.1792, 0.199, 0.6965], ["O", 0.8343, 0.1289, 0.6459], ["Al", 0.2054, 0.1052, 0.9329], ["O", 0.4492, 0.3455, 0.7018], ["O", 0.1465, 0.1904, 0.9101], ["Sc", 0.3944, 0.0045, 0.9391], ["Al", 0.3677, 0.4428, 0.8758], ["O", 0.0487, 0.7148, 0.8064], ["Al", 0.9657, 0.856, 0.732], ["N", 0.0542, 0.9258, 0.8603], ["Sc", 0.5299, 0.6954, 0.8415], ["O", 0.0018, 0.4188, 0.8356], ["O", 0.6264, 0.9134, 0.7602], ["O", 0.5282, 1.0, 0.9658], ["O", 0.2132, 0.7256, 0.855], ["Sc", 0.121, 0.6424, 0.7646], ["O", 0.0144, 0.0083, 0.754], ["N", 0.0829, 0.7968, 0.7469], ["O", 0.8397, 0.1675, 0.9607], ["Al", 0.3277, 0.4937, 0.9454], ["O", 0.1731, 0.3471, 0.9596], ["O", 0.4754, 0.6362, 0.7391], ["Sc", 0.8164, 0.473, 0.6741], ["Al", 0.4287, 0.4603, 0.7284], ["Sc", 0.0865, 0.8889, 0.7864], ["Al", 0.5675, 0.2066, 0.8235], ["Al", 0.0009, 0.8326, 0.6597], ["O", 0.6574, 0.3583, 0.6464], ["O", 0.8374, 0.0252, 0.9132], ["O", 0.481, 0.537, 0.6464], ["O", 0.211, 0.6841, 0.6953], ["O", 0.5384, 0.0273, 0.6485], ["O", 0.3266, 0.268, 0.8645], ["Sc", 0.0048, 0.1731, 0.9374], ["Al", 0.3381, 0.6579, 0.7151], ["O", 0.9493, 0.4617, 0.7792], ["O", 0.0286, 0.8789, 0.6965], ["O", 0.2496, 0.648, 0.8003], ["O", 0.9754, 0.1431, 0.8412], ["O", 0.6351, 0.8348, 0.6446], ["Sc", 0.8518, 0.9984, 0.8724], ["Al", 0.8008, 0.1874, 0.7088], ["O", 0.9914, 0.9779, 0.6453], ["O", 0.7411, 0.3136, 0.831], ["O", 0.34, 0.5298, 0.9081], ["O", 0.3039, 0.1442, 0.7521], ["Al", 0.1753, 0.5541, 0.8334], ["O", 0.4945, 0.7589, 0.6929], ["Al", 0.9024, 0.7959, 0.8389], ["O", 0.3599, 0.0569, 0.7011], ["Al", 0.7243, 0.6102, 0.876], ["O", 0.7293, 0.0081, 0.6978], ["O", 0.6831, 0.3798, 0.959], ["O", 0.0538, 0.0377, 0.9579], ["Al", 0.3204, 0.6704, 0.8844], ["O", 0.2152, 0.8392, 0.9604], ["O", 0.7398, 0.0946, 0.8621], ["Al", 0.6789, 0.0831, 0.7738], ["Al", 0.7428, 0.5683, 0.7443], ["Sc", 0.6802, 0.0087, 0.9395], ["O", 0.8267, 0.6723, 0.9652], ["Sc", 0.0133, 0.1492, 0.6674], ["Al", 0.9661, 0.3376, 0.7604], ["O", 0.8076, 0.5292, 0.7136], ["O", 0.7952, 0.2043, 0.7469], ["O", 0.2917, 0.976, 0.798], ["O", 0.2619, 0.3407, 0.744], ["Al", 0.4004, 0.1367, 0.781], ["Al", 0.3142, 0.1782, 0.714], ["Al", 0.4788, 0.6888, 0.6584], ["Sc", 0.6811, 0.6766, 0.9408], ["N", 0.4927, 0.4943, 0.9562], ["Al", 0.1689, 0.6654, 0.6584], ["O", 0.8357, 0.6175, 0.8477], ["Al", 0.1493, 0.3551, 0.7164], ["Al", 0.8329, 0.5406, 0.9437], ["N", 0.7775, 0.6027, 0.9122], ["Sc", 0.2027, 0.8554, 0.7078], ["O", 0.5503, 0.0336, 0.9113], ["O", 0.2183, 0.7138, 0.9096], ["O", 0.2677, 0.0207, 0.9051], ["O", 0.0366, 0.2377, 0.7734]]}, "structure_after_r2scan": {"lattice_angstrom": [[9.567, 5.524, 0.0], [-9.567, 5.524, 0.0], [0.0, 0.0, 46.237]], "sites_fractional": [["Ga", 0.9933, 0.4952, 0.608], ["Ga", 0.1651, 0.8313, 0.6097], ["Ga", 0.996, 0.9924, 0.6051], ["Ga", 0.161, 0.3274, 0.6056], ["Ga", 0.3259, 0.6625, 0.6028], ["Ga", 0.3321, 0.1664, 0.6075], ["Ga", 0.4965, 0.5003, 0.6069], ["Ga", 0.664, 0.8308, 0.6047], ["Ga", 0.4984, 0.9984, 0.6074], ["Ga", 0.6613, 0.3332, 0.6071], ["Ga", 0.8311, 0.6608, 0.609], ["Ga", 0.83, 0.1615, 0.6066], ["N", 0.1589, 0.6625, 0.5925], ["N", 0.3323, 0.9987, 0.5942], ["N", 0.1638, 0.161, 0.5925], ["N", 0.3282, 0.4949, 0.592], ["N", 0.4961, 0.8321, 0.592], ["N", 0.4965, 0.3349, 0.5927], ["N", 0.6659, 0.6639, 0.5937], ["N", 0.8306, 0.996, 0.5919], ["N", 0.6649, 0.1662, 0.5935], ["N", 0.8298, 0.4966, 0.5933], ["N", 0.9971, 0.8266, 0.5929], ["N", 0.9949, 0.33, 0.5935], ["Ga", 0.1644, 0.6665, 0.5507], ["Ga", 0.3328, 0.9995, 0.5515], ["Ga", 0.1668, 0.1657, 0.5506], ["Ga", 0.3329, 0.4988, 0.5501], ["Ga", 0.4998, 0.8342, 0.5501], ["Ga", 0.4996, 0.3336, 0.5508], ["Ga", 0.6673, 0.6659, 0.551], ["Ga", 0.8335, 0.9998, 0.5501], ["Ga", 0.6665, 0.1669, 0.5511], ["Ga", 0.8331, 0.5, 0.5512], ["Ga", 0.9997, 0.8317, 0.5511], ["Ga", 0.9992, 0.3335, 0.5509], ["N", 0.0, 0.5, 0.5368], ["N", 0.1667, 0.8333, 0.5368], ["N", 0.0, 0.0, 0.5368], ["N", 0.1667, 0.3333, 0.5368], ["N", 0.3333, 0.6667, 0.5368], ["N", 0.3333, 0.1667, 0.5368], ["N", 0.5, 0.5, 0.5368], ["N", 0.6667, 0.8333, 0.5368], ["N", 0.5, 0.0, 0.5368], ["N", 0.6667, 0.3333, 0.5368], ["N", 0.8333, 0.6667, 0.5368], ["N", 0.8333, 0.1667, 0.5368], ["Ga", 0.0, 0.5, 0.4945], ["Ga", 0.1667, 0.8333, 0.4945], ["Ga", 0.0, 0.0, 0.4945], ["Ga", 0.1667, 0.3333, 0.4945], ["Ga", 0.3333, 0.6667, 0.4945], ["Ga", 0.3333, 0.1667, 0.4945], ["Ga", 0.5, 0.5, 0.4945], ["Ga", 0.6667, 0.8333, 0.4945], ["Ga", 0.5, 0.0, 0.4945], ["Ga", 0.6667, 0.3333, 0.4945], ["Ga", 0.8333, 0.6667, 0.4945], ["Ga", 0.8333, 0.1667, 0.4945], ["N", 0.1667, 0.6667, 0.4806], ["N", 0.3333, 1.0, 0.4806], ["N", 0.1667, 0.1667, 0.4806], ["N", 0.3333, 0.5, 0.4806], ["N", 0.5, 0.8333, 0.4806], ["N", 0.5, 0.3333, 0.4806], ["N", 0.6667, 0.6667, 0.4806], ["N", 0.8333, 1.0, 0.4806], ["N", 0.6667, 0.1667, 0.4806], ["N", 0.8333, 0.5, 0.4806], ["N", 0.0, 0.8333, 0.4806], ["N", 1.0, 0.3333, 0.4806], ["Ga", 0.1667, 0.6667, 0.4383], ["Ga", 0.3333, 1.0, 0.4383], ["Ga", 0.1667, 0.1667, 0.4383], ["Ga", 0.3333, 0.5, 0.4383], ["Ga", 0.5, 0.8333, 0.4383], ["Ga", 0.5, 0.3333, 0.4383], ["Ga", 0.6667, 0.6667, 0.4383], ["Ga", 0.8333, 1.0, 0.4383], ["Ga", 0.6667, 0.1667, 0.4383], ["Ga", 0.8333, 0.5, 0.4383], ["Ga", 0.0, 0.8333, 0.4383], ["Ga", 1.0, 0.3333, 0.4383], ["N", 0.0, 0.5, 0.4245], ["N", 0.1667, 0.8333, 0.4245], ["N", 0.0, 0.0, 0.4245], ["N", 0.1667, 0.3333, 0.4245], ["N", 0.3333, 0.6667, 0.4245], ["N", 0.3333, 0.1667, 0.4245], ["N", 0.5, 0.5, 0.4245], ["N", 0.6667, 0.8333, 0.4245], ["N", 0.5, 0.0, 0.4245], ["N", 0.6667, 0.3333, 0.4245], ["N", 0.8333, 0.6667, 0.4245], ["N", 0.8333, 0.1667, 0.4245], ["Ga", 0.0, 0.5, 0.3821], ["Ga", 0.1667, 0.8333, 0.3821], ["Ga", 0.0, 0.0, 0.3821], ["Ga", 0.1667, 0.3333, 0.3821], ["Ga", 0.3333, 0.6667, 0.3821], ["Ga", 0.3333, 0.1667, 0.3821], ["Ga", 0.5, 0.5, 0.3821], ["Ga", 0.6667, 0.8333, 0.3821], ["Ga", 0.5, 0.0, 0.3821], ["Ga", 0.6667, 0.3333, 0.3821], ["Ga", 0.8333, 0.6667, 0.3821], ["Ga", 0.8333, 0.1667, 0.3821], ["N", 0.1667, 0.6667, 0.3683], ["N", 0.3333, 1.0, 0.3683], ["N", 0.1667, 0.1667, 0.3683], ["N", 0.3333, 0.5, 0.3683], ["N", 0.5, 0.8333, 0.3683], ["N", 0.5, 0.3333, 0.3683], ["N", 0.6667, 0.6667, 0.3683], ["N", 0.8333, 1.0, 0.3683], ["N", 0.6667, 0.1667, 0.3683], ["N", 0.8333, 0.5, 0.3683], ["N", 0.0, 0.8333, 0.3683], ["N", 1.0, 0.3333, 0.3683], ["H", 0.3333, 1.0, 0.3462], ["H", 0.1667, 0.1667, 0.3462], ["H", 0.3333, 0.5, 0.3462], ["H", 0.5, 0.8333, 0.3462], ["H", 0.6667, 0.6667, 0.3462], ["H", 0.6667, 0.1667, 0.3462], ["H", 0.8333, 0.5, 0.3462], ["H", 0.0, 0.8333, 0.3462], ["H", 1.0, 0.3333, 0.3462], ["Ga", 0.0, 0.5051, 0.9992], ["Ga", 0.1754, 0.8385, 0.0001], ["Ga", 0.01, 0.0058, 0.9978], ["Ga", 0.1685, 0.3363, 0.0005], ["Ga", 0.3346, 0.6663, 0.001], ["Ga", 0.3388, 0.1693, 0.9985], ["Ga", 0.5015, 0.4995, 0.9983], ["Ga", 0.6683, 0.8354, 0.9996], ["Ga", 0.5057, 0.0034, 0.0041], ["Ga", 0.6706, 0.3383, 1.0], ["Ga", 0.8361, 0.6725, 0.0037], ["Ga", 0.836, 0.1702, 0.0], ["N", 0.1675, 0.6676, 0.0137], ["N", 0.337, 0.0034, 0.0149], ["N", 0.1721, 0.171, 0.0136], ["N", 0.3368, 0.5013, 0.014], ["N", 0.5011, 0.8315, 0.0146], ["N", 0.5039, 0.336, 0.0138], ["N", 0.6651, 0.6683, 0.0143], ["N", 0.8394, 0.0019, 0.0127], ["N", 0.6735, 0.1746, 0.0147], ["N", 0.8368, 0.5031, 0.0144], ["N", 0.0086, 0.8402, 0.0133], ["N", 0.0019, 0.3395, 0.0132], ["Ga", 0.1664, 0.6666, 0.0561], ["Ga", 0.3332, 0.0009, 0.0565], ["Ga", 0.1676, 0.167, 0.0556], ["Ga", 0.3343, 0.4999, 0.056], ["Ga", 0.5002, 0.8322, 0.0566], ["Ga", 0.5002, 0.3336, 0.0557], ["Ga", 0.6649, 0.6664, 0.0562], ["Ga", 0.8346, 1.0, 0.0554], ["Ga", 0.6684, 0.1689, 0.0566], ["Ga", 0.8337, 0.4994, 0.0565], ["Ga", 0.0021, 0.8357, 0.0559], ["Ga", 0.0003, 0.3345, 0.0558], ["N", 0.0, 0.5, 0.07], ["N", 0.1667, 0.8333, 0.07], ["N", 0.0, 0.0, 0.07], ["N", 0.1667, 0.3333, 0.07], ["N", 0.3333, 0.6667, 0.07], ["N", 0.3333, 0.1667, 0.07], ["N", 0.5, 0.5, 0.07], ["N", 0.6667, 0.8333, 0.07], ["N", 0.5, 0.0, 0.07], ["N", 0.6667, 0.3333, 0.07], ["N", 0.8333, 0.6667, 0.07], ["N", 0.8333, 0.1667, 0.07], ["Ga", 0.0, 0.5, 0.1123], ["Ga", 0.1667, 0.8333, 0.1123], ["Ga", 0.0, 0.0, 0.1123], ["Ga", 0.1667, 0.3333, 0.1123], ["Ga", 0.3333, 0.6667, 0.1123], ["Ga", 0.3333, 0.1667, 0.1123], ["Ga", 0.5, 0.5, 0.1123], ["Ga", 0.6667, 0.8333, 0.1123], ["Ga", 0.5, 0.0, 0.1123], ["Ga", 0.6667, 0.3333, 0.1123], ["Ga", 0.8333, 0.6667, 0.1123], ["Ga", 0.8333, 0.1667, 0.1123], ["N", 0.1667, 0.6667, 0.1262], ["N", 0.3333, 1.0, 0.1262], ["N", 0.1667, 0.1667, 0.1262], ["N", 0.3333, 0.5, 0.1262], ["N", 0.5, 0.8333, 0.1262], ["N", 0.5, 0.3333, 0.1262], ["N", 0.6667, 0.6667, 0.1262], ["N", 0.8333, 1.0, 0.1262], ["N", 0.6667, 0.1667, 0.1262], ["N", 0.8333, 0.5, 0.1262], ["N", 0.0, 0.8333, 0.1262], ["N", 1.0, 0.3333, 0.1262], ["Ga", 0.1667, 0.6667, 0.1685], ["Ga", 0.3333, 1.0, 0.1685], ["Ga", 0.1667, 0.1667, 0.1685], ["Ga", 0.3333, 0.5, 0.1685], ["Ga", 0.5, 0.8333, 0.1685], ["Ga", 0.5, 0.3333, 0.1685], ["Ga", 0.6667, 0.6667, 0.1685], ["Ga", 0.8333, 1.0, 0.1685], ["Ga", 0.6667, 0.1667, 0.1685], ["Ga", 0.8333, 0.5, 0.1685], ["Ga", 0.0, 0.8333, 0.1685], ["Ga", 1.0, 0.3333, 0.1685], ["N", 0.0, 0.5, 0.1824], ["N", 0.1667, 0.8333, 0.1824], ["N", 0.0, 0.0, 0.1824], ["N", 0.1667, 0.3333, 0.1824], ["N", 0.3333, 0.6667, 0.1824], ["N", 0.3333, 0.1667, 0.1824], ["N", 0.5, 0.5, 0.1824], ["N", 0.6667, 0.8333, 0.1824], ["N", 0.5, 0.0, 0.1824], ["N", 0.6667, 0.3333, 0.1824], ["N", 0.8333, 0.6667, 0.1824], ["N", 0.8333, 0.1667, 0.1824], ["Ga", 0.0, 0.5, 0.2247], ["Ga", 0.1667, 0.8333, 0.2247], ["Ga", 0.0, 0.0, 0.2247], ["Ga", 0.1667, 0.3333, 0.2247], ["Ga", 0.3333, 0.6667, 0.2247], ["Ga", 0.3333, 0.1667, 0.2247], ["Ga", 0.5, 0.5, 0.2247], ["Ga", 0.6667, 0.8333, 0.2247], ["Ga", 0.5, 0.0, 0.2247], ["Ga", 0.6667, 0.3333, 0.2247], ["Ga", 0.8333, 0.6667, 0.2247], ["Ga", 0.8333, 0.1667, 0.2247], ["N", 0.1667, 0.6667, 0.2385], ["N", 0.3333, 1.0, 0.2385], ["N", 0.1667, 0.1667, 0.2385], ["N", 0.3333, 0.5, 0.2385], ["N", 0.5, 0.8333, 0.2385], ["N", 0.5, 0.3333, 0.2385], ["N", 0.6667, 0.6667, 0.2385], ["N", 0.8333, 1.0, 0.2385], ["N", 0.6667, 0.1667, 0.2385], ["N", 0.8333, 0.5, 0.2385], ["N", 0.0, 0.8333, 0.2385], ["N", 1.0, 0.3333, 0.2385], ["H", 0.3333, 1.0, 0.2606], ["H", 0.1667, 0.1667, 0.2606], ["H", 0.3333, 0.5, 0.2606], ["H", 0.5, 0.8333, 0.2606], ["H", 0.6667, 0.6667, 0.2606], ["H", 0.6667, 0.1667, 0.2606], ["H", 0.8333, 0.5, 0.2606], ["H", 0.0, 0.8333, 0.2606], ["H", 1.0, 0.3333, 0.2606], ["O", 0.9981, 0.5023, 0.6489], ["Sc", 0.4258, 0.6825, 0.7784], ["O", 0.7743, 0.0986, 0.803], ["N", 0.4352, 0.0559, 0.8554], ["Al", 0.5123, 0.3352, 0.9429], ["O", 0.8862, 0.8396, 0.8069], ["O", 0.5015, 0.5675, 0.8026], ["O", 0.4641, 0.2668, 0.8038], ["O", 0.1483, 0.2951, 0.6449], ["O", 0.7625, 0.7229, 0.7349], ["O", 0.0745, 0.4314, 0.7384], ["Al", 0.3952, 0.1613, 0.882], ["O", 0.4731, 0.7933, 0.8747], ["Sc", 0.1374, 0.104, 0.8434], ["Al", 0.5368, 0.9798, 0.8733], ["O", 0.9946, 0.5476, 0.9568], ["Sc", 0.2817, 0.7955, 0.8168], ["Al", 0.5527, 0.4482, 0.7902], ["O", 0.4655, 0.7969, 0.8148], ["O", 0.9622, 0.2284, 0.7016], ["O", 0.5401, 0.4348, 0.7518], ["Al", 0.827, 0.2084, 0.835], ["Al", 0.665, 0.9874, 0.6609], ["Sc", 0.5106, 0.1695, 0.6708], ["O", 0.5001, 0.2812, 0.9074], ["O", 0.7427, 0.7715, 0.8618], ["Sc", 0.3274, 0.3411, 0.6667], ["N", 0.2915, 0.5151, 0.8546], ["Sc", 0.6339, 0.8042, 0.7248], ["O", 0.314, 0.6586, 0.6431], ["O", 0.3016, 0.7148, 0.7473], ["O", 0.7004, 0.2367, 0.6902], ["O", 0.287, 0.4657, 0.7], ["N", 0.3629, 0.1656, 0.958], ["Sc", 0.174, 0.8417, 0.8785], ["Al", 0.1733, 0.6714, 0.9457], ["O", 0.3612, 0.1972, 0.6467], ["O", 0.1357, 0.095, 0.8006], ["O", 0.8441, 0.6596, 0.6493], ["Sc", 0.9099, 0.0277, 0.7967], ["O", 0.7374, 0.5232, 0.7846], ["Al", 0.1421, 0.1562, 0.764], ["O", 0.6639, 0.8325, 0.9591], ["N", 0.1489, 0.8093, 0.6501], ["O", 0.5323, 0.0953, 0.787], ["O", 0.2978, 0.6289, 0.9608], ["Sc", 0.8616, 0.4907, 0.8142], ["O", 0.5293, 0.5208, 0.8694], ["O", 0.1658, 0.1802, 0.696], ["O", 0.8253, 0.1177, 0.6457], ["Al", 0.2075, 0.105, 0.9341], ["O", 0.4338, 0.3255, 0.7021], ["O", 0.1635, 0.2055, 0.9123], ["Sc", 0.3936, 0.0009, 0.9396], ["Al", 0.3483, 0.4163, 0.8775], ["O", 0.0506, 0.6888, 0.8046], ["Al", 0.9474, 0.8297, 0.7316], ["N", 0.0527, 0.9025, 0.8593], ["Sc", 0.5055, 0.6653, 0.8417], ["O", 0.9776, 0.3841, 0.8361], ["O", 0.6079, 0.8856, 0.7607], ["O", 0.5336, 0.0061, 0.9657], ["O", 0.196, 0.6913, 0.8542], ["Sc", 0.0956, 0.6066, 0.7634], ["O", 0.9951, 0.9791, 0.7541], ["N", 0.0624, 0.7676, 0.7462], ["O", 0.8413, 0.1656, 0.9605], ["Al", 0.3223, 0.4883, 0.9456], ["O", 0.1673, 0.3467, 0.9606], ["O", 0.4616, 0.6128, 0.7384], ["Sc", 0.8087, 0.458, 0.6743], ["Al", 0.4117, 0.436, 0.7292], ["Sc", 0.0666, 0.8619, 0.7859], ["Al", 0.5404, 0.1744, 0.8239], ["Al", 0.9939, 0.8211, 0.6597], ["O", 0.6519, 0.3466, 0.6464], ["O", 0.8396, 0.0277, 0.9125], ["O", 0.4712, 0.5256, 0.6467], ["O", 0.1983, 0.6663, 0.6954], ["O", 0.5304, 0.0186, 0.648], ["O", 0.3122, 0.2456, 0.8644], ["Sc", 0.0059, 0.1736, 0.9368], ["Al", 0.3247, 0.6376, 0.7151], ["O", 0.9221, 0.4291, 0.7798], ["O", 0.0158, 0.8615, 0.6967], ["O", 0.2215, 0.5937, 0.7989], ["O", 0.9559, 0.1096, 0.8413], ["O", 0.6257, 0.8252, 0.6445], ["Sc", 0.8269, 0.9776, 0.8721], ["Al", 0.7843, 0.1654, 0.7093], ["O", 0.9845, 0.9665, 0.6451], ["O", 0.7156, 0.2862, 0.8303], ["O", 0.327, 0.517, 0.9084], ["O", 0.2839, 0.1174, 0.7514], ["Al", 0.1535, 0.5125, 0.8334], ["O", 0.4794, 0.7397, 0.6931], ["Al", 0.8892, 0.7756, 0.8411], ["O", 0.3469, 0.0387, 0.7004], ["Al", 0.7059, 0.5861, 0.8763], ["O", 0.7122, 0.9877, 0.6977], ["O", 0.6811, 0.375, 0.9594], ["O", 0.0526, 0.0366, 0.9577], ["Al", 0.3022, 0.6458, 0.8837], ["O", 0.2162, 0.8362, 0.9606], ["O", 0.7142, 0.0681, 0.8609], ["Al", 0.6562, 0.0537, 0.774], ["Al", 0.7262, 0.5444, 0.7447], ["Sc", 0.6798, 0.0058, 0.9391], ["O", 0.8234, 0.6682, 0.9647], ["Sc", 0.0028, 0.1349, 0.6674], ["Al", 0.9411, 0.3057, 0.7614], ["O", 0.7936, 0.5086, 0.7139], ["O", 0.772, 0.1755, 0.7471], ["O", 0.2701, 0.9504, 0.7974], ["O", 0.2437, 0.3168, 0.7446], ["Al", 0.3799, 0.11, 0.7805], ["Al", 0.2981, 0.1566, 0.7135], ["Al", 0.4707, 0.6785, 0.6583], ["Sc", 0.6759, 0.6699, 0.9402], ["N", 0.4884, 0.4894, 0.9563], ["Al", 0.1615, 0.6542, 0.6584], ["O", 0.818, 0.5944, 0.8477], ["Al", 0.1306, 0.3324, 0.7175], ["Al", 0.8282, 0.5344, 0.9438], ["N", 0.7597, 0.5839, 0.9128], ["Sc", 0.1897, 0.8364, 0.7086], ["O", 0.5379, 0.0103, 0.9109], ["O", 0.2128, 0.7058, 0.909], ["O", 0.2628, 0.0167, 0.9068], ["O", 0.0135, 0.2059, 0.7729]]}, "definitions": "The barrier for holes is the channel's valence edge less the insulator's, and that for electrons is the insulator's conduction edge less the channel's. By our own rule, the glass's valence edge passes over one filled level for every 20 anions, which in oxides usually puts it 0.2 to 0.7 eV under the highest, and with nitrogen can put it further. Its conduction edge passes over up to as many empty levels that are spread over fewer than ten atoms.", "run_times": ["r²SCAN and HSE06 on the channel's crystal (4 atoms): 11 s on 16 vCPUs (Intel Xeon).", "melt, quench and vibrations of the glass with PET-MAD, 6 runs (119 atoms): 2,508 to 2,598 s each on 4 vCPUs (AMD EPYC).", "r²SCAN relaxation of the glass in the DFT code, 6 runs (119 atoms): 114 to 399 s each on 16 vCPUs (AMD EPYC).", "levels of the glass in the DFT code, once with HSE06 and twice with dielectric-dependent PBE0, 6 runs (119 atoms): 229 to 362 s each on 16 vCPUs (AMD EPYC).", "melt and quench of the insulator on the channel with PET-MAD, 10 runs (298 atoms): 1,165 to 2,798 s each on 16 vCPUs (AMD EPYC).", "r²SCAN relaxation of the stack in the DFT code, 10 runs (388 atoms): 379 to 977 s each on 16 vCPUs (AMD EPYC, Intel Xeon)."]}